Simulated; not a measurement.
{"formula": "ScTiSnN", "space_group": "P6_3mc", "property": "plasma frequency and Fermi velocity", "method": {"name": "r²SCAN", "program": "The DFT code and BoltzTraP2 26.3.1", "known_error": "In our tests on 28 metals, its plasma frequencies missed the measured ones by 13% in the median and were mostly too high, most of all in the magnets Fe and FeSn, at 1.7 and 2.6 times the measured."}, "notes": ["BoltzTraP2 interpolated the bands from 5880 irreducible k-points. The sums over the Fermi surface are at 300 K, without spin–orbit coupling. The plasma frequency is Drude's, unscreened. All electrons are taken to have one mean free path λ, which isn't calculated. Correlations that make electrons heavier are left out."], "values": {"plasma_frequency_eV": 4.59, "rms_fermi_velocity_1e5_m_per_s": 5.34, "resistivity_times_mean_free_path_1e-16_ohm_m2": 13.1, "lowest_plasma_frequency_eV": 2.72, "highest_plasma_frequency_eV": 5.28, "resistivity_times_mean_free_path_along_best_axis_1e-16_ohm_m2": 10.1, "resistivity_times_mean_free_path_along_worst_axis_1e-16_ohm_m2": 33.1}, "structure": {"cell": {"a": 3.198, "c": 14.028}, "sites": [["Sc", "2b", "1/3", "2/3", 0], ["Ti", "2b", "1/3", "2/3", 0.3379], ["Sn", "2b", "1/3", "2/3", 0.6752], ["N", "2a", 0, 0, 0.4148]], "relaxed_in": "r²SCAN", "starting_structure": "a calculated one from the Open Quantum Materials Database"}, "ground_state": {"method": "r²SCAN", "program": "dft", "energy_above_hull_meV_per_atom": 51, "magnetic_order": "none"}, "notes_on_the_results": {"notes": ["The plasma frequency is 5.28 eV in the ab plane and 2.72 along c, with a root mean square of 4.59. On their own k-mesh, these sums have 0.44 states per eV and atom at the Fermi level.", "The resistivity times λ is 10.1 × 10⁻¹⁶ Ω m² in the ab plane and 33.1 along c, with a harmonic mean of 13.1."]}, "run_times": {"this_property": ["r²SCAN single point with band energies, 2 runs (8 atoms, 432 k-points): 26 s (bands at 81 k-points) and 32 s (bands at 144 k-points) on 4 vCPUs (Intel Xeon).", "r²SCAN single point with band energies, 11 runs (8 atoms, 432 k-points): from 6 s (bands at 340 k-points) to 65 s (bands at 320 k-points) on 16 vCPUs, summing to 4.3 min.", "BoltzTraP2, band interpolation and Boltzmann transport, 5 runs (8 atoms, 8 bands): from 6 s (144 irreducible k-points) to 39 s (2,100 irreducible k-points) on 4 vCPUs (Intel Xeon), summing to 72 s.", "BoltzTraP2, band interpolation and Boltzmann transport (8 atoms, 8 bands, 5,880 irreducible k-points): 3.4 min on 32 vCPUs (Intel Xeon).", "Together these used 3.1 vCPU-hours."]}}